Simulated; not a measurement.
{"formula": "Cu6Zn3As4S12", "space_group": "R3", "property": "point defect", "of": {"defect": "Al on Zn's site"}, "method": {"name": "DD-RSH-CAM supercell at one k-point, with the atoms held where r²SCAN left them after a search in PBEsol, and corrected for its size", "program": "VASP 6.6.1, with our DFT code for the band gap and the permittivities, and pydefect 0.10.1 for the correction", "known_error": "Seventeen donors' levels were 0.19 eV from measured ones on average, but the six deeper than 0.1 eV were 0.4 off and the worst 1.7."}, "notes": ["Charges from +1 to −1 were calculated, in a supercell of 50 atoms whose images lie 9.9 Å apart. There, at one mean-value k-point, away from Γ, VASP relaxed eleven defect structures with PBEsol, and then, with r²SCAN, the best at each charge that the defect held. A relaxation stops, often at its first step in the second functional, once it is predicted to gain under 4 meV more in the first or 8 meV in the second, and that gain is counted. One that runs out of steps may have up to 50 meV left. The size correction (after Kumagai and Oba) uses a static permittivity of 12.1 to 12.3 by axis.", "Only the nearest neighbours are listed, so longer bonds may be left out.", "The remaining notes are on the crystal's structure and ground state.", "r²SCAN puts Cu's and Ag's filled d levels too high, so such a compound's gap is typically 0.6 to 1.1 eV too narrow, and can close."], "caution": "Some of these results are doubtful; see the notes after them.", "values": {"host_band_gap_eV": 1.95, "stable_charges": [1, -1], "further_charges_may_be_stable": true, "transition_levels": [{"charges": "+1/-1", "above_valence_band_eV": 1.19, "below_conduction_band_eV": 0.76}]}, "structure": {"cell": {"a": 13.43, "c": 9.141}, "sites": [["Cu", "9b", 0.037, 0.592, 0], ["Cu", "9b", 0.0526, 0.1674, 0.6776], ["Zn", "9b", 0.1067, 0.3584, 0.9963], ["As", "3a", 0, 0, 0.3121], ["As", "9b", 0.1629, 0.1168, 0.9969], ["S", "9b", 0.0311, 0.5977, 0.7501], ["S", "9b", 0.0453, 0.1694, 0.4274], ["S", "9b", 0.1052, 0.3551, 0.7393], ["S", "9b", 0.1921, 0.1317, 0.7541]], "relaxed_in": "r²SCAN", "starting_structure": "a calculated one from the Materials Cloud three-dimensional crystals database, as copied in the data set Massive Atomic Diversity"}, "ground_state": {"method": "r²SCAN", "program": "our DFT code", "energy_above_hull_meV_per_atom": 32, "magnetic_order": "none"}, "notes_on_the_results": {"notes": ["VASP then ran DD-RSH-CAM on three of the defect's structures and on the perfect cell, with the atoms held. Those are the states that were stable in r²SCAN or might become so, and the hybrid hasn't tested any other charge. The valence-band top is the perfect cell's highest level, moved by r²SCAN's step from its k-point to the true top, and the gap of 2.0 eV is DD-RSH-CAM's by our DFT code. DD-RSH-CAM's share of exact exchange falls from 100% at short range to 10% at long range, which is the inverse of the crystal's electronic permittivity, and is half way between at 0.4 Å. In our tests DD-RSH-CAM gives Cu₂O its measured gap, but makes those of CuCl, CuBr and CuI 0.5 to 0.8 eV too wide.", "As the Fermi level rises through the gap, the defect's charge goes from +1 to −1. (+1/−1) lies 1.19 eV above the valence-band top and 0.76 eV below the conduction-band bottom. It takes more than one electron at once, but there the charge 0 lies 0.05 eV higher, so near that a negative U isn't shown.", "Counting from the valence-band top, the study from r²SCAN's energies, in HSE06's gap of 1.6 eV, has (+1/−1) at 0.92 eV. That puts (+1/−1) 0.72 eV below HSE06's conduction-band bottom.", "At a charge of +1, it has 4 S at 2.25 to 2.31 Å, where Zn had 4 S at 2.32 to 2.37 Å. At a charge of −1, it has 4 S at 2.17 to 2.30 Å, where Zn had 4 S at 2.32 to 2.37 Å.", "At a charge of 0, DD-RSH-CAM leaves a force of 0.7 eV/Å, net of any in the perfect cell, on an atom of a localised state that misses being stable by 0.05 eV, so that state might gain up to some tenths of an eV by relaxing."]}, "run_times": {"this_property": ["Our DFT code, r²SCAN DFPT permittivity and Born charges with their ground state (25 atoms, 4×4×4 k-mesh, further k-points of its own for the field's response): 2.6 min on 16 vCPUs (AMD EPYC).", "Our DFT code, RPA@r²SCAN dielectric matrix at one q-point with its ground state (25 atoms, 1 k-point, 1,985 empty bands, 150 eV screening cutoff): 65 s on 16 vCPUs (AMD EPYC).", "Our DFT code, DD-RSH-CAM single point (25 atoms, 28 k-points): 5.3 min on 16 vCPUs (AMD EPYC).", "Our DFT code, DD-RSH-CAM's screened stand-in single point with band energies (25 atoms, 28 k-points, bands at 2 k-points): 5.9 min on 16 vCPUs (AMD EPYC).", "Our DFT code, r²SCAN single point (25 atoms, 3×3×3 k-mesh): 21 s on 4 vCPUs (AMD EPYC).", "Our DFT code, HSE06 single point with band energies (25 atoms, 28 k-points, bands at 2 k-points): 4.5 min on 16 vCPUs (AMD EPYC).", "Our DFT code, r²SCAN single point with band energies (25 atoms, 54 k-points, bands at 4 k-points): 17 s on 16 vCPUs (AMD EPYC).", "Our DFT code, r²SCAN DFPT Γ-point phonons, permittivity and Born charges with their ground state (25 atoms, 4×4×4 k-mesh, further k-points of its own for the field's response): 6.5 min on 16 vCPUs (AMD EPYC).", "pydefect, finite-size charge corrections, 12 runs: 2 s each on 4 vCPUs (AMD EPYC), summing to 24 s.", "Its runs, timed or not, include those on the perfect crystal, and the semilocal search for the defect's structures."]}}